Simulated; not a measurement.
{"material": "amorphous C₅₁H₄₉ at 2.168 g/cm³", "family": "covalent amorphous films", "design": {"base": "C", "second": "H", "second_percent": 49, "third": null, "third_percent": 0, "fourth": null, "fourth_percent": 0, "packing": 96}, "nominal_atomic_percent": {"C": 51.0, "H": 49.0}, "method": "Learned potentials (NEPs) cooled 6 melts of about 151 atoms (starting temperature 4000 K) at 8.8 to 35 K/ps, at the design's density. Of several coolings of each, the amorphous one of lowest energy was annealed by the learned potential PET-MAD. The amorphous ones were 6 from NEP89. r²SCAN+rVV10 then relaxed each glass's atoms at 0 K. Springs hindered gas molecules from forming while it was hot, and where there is Si they also hinder any O from bonding to C or H. The density is an input. So fast a quench leaves far more dangling bonds than a real film has, and the composition may really crystallise or unmix. VASP then calculated the cells in r²SCAN+rVV10 at one k-point, without spin. A cell counts as relaxed if no force is over 0.15 eV/Å. A learned potential proposes how the ions follow a strain or a field, and directions in which it slides are pinned. That can leave one cell's modulus a fifth too high. The moduli are Voigt's averages, an upper bound. Neighbours are counted within 0.4 Å of the sum of their covalent radii but not across four-membered rings, and their means are over the atoms other than hydrogen. The mean bond length averages each kind of bond's median, and leaves out bonds to hydrogen. The formation energy is from the elements' crystals and molecules, whose runs had their own cutoff and k-meshes, with no correction. The electrons' responses are plain r²SCAN's. The spectrum is of independent electrons on a finer mesh, with the empty bands raised by HSE06's shift. The index is at 633 nm, from ε∞ in a finite field, with that spectrum's dispersion. A defect's absorption can pull a cell's index below √ε∞.", "check_against_measurements": {"summary": "Against measurements on deposited films, at their measured densities, this method's mean error, and its root-mean-square error in a change, were: Young's modulus 15% high and 31% (9 cases, and 4 with no value); index 31% high and 76% (10 cases, and 7 with no value); dielectric constant κ 4% low and 23% (13 cases, and 1 with no value). Over amorphous materials of all sorts, they were 1% high and 2% for 50 bond lengths, and 1% high and 13% for 53 coordination numbers. The index did no better than predicting no change. No formation energy or thermal conductivity was compared.", "properties": {"Young's modulus": {"bar": "missed, with an error in a change of 31%, against a bar of 22% and 143% for predicting no change", "least_change_taken_as_resolved": "37%"}, "dielectric constant κ": {"bar": "missed, with an error in a change of 23%, against a bar of 15% and 40% for predicting no change", "least_change_taken_as_resolved": "27%"}, "mean bond length": {"bar": "missed, with an error in a change of 2.7% among films, against a bar of 2% and 22% for predicting no change", "least_change_taken_as_resolved": "4%"}, "mean coordination number": {"bar": "missed, with an error in a change of 13% (15% among films), against a bar of 10% and 69% for predicting no change", "least_change_taken_as_resolved": "17%"}}, "failed": {"refractive index": "an error in a change of 76%, against a bar of 3.5% and 18% for predicting no change"}}, "density_g_per_cm3": {"mean": 2.168, "standard_error": 0.0, "cells": 6}, "youngs_modulus_gpa": {"mean": 234.613, "standard_error": 5.409, "cells": 6}, "refractive_index": {"mean": 2.224, "standard_error": 0.061, "cells": 2}, "static_dielectric_constant": {"mean": 4.747, "standard_error": 0.171, "cells": 2}, "mean_coordination": {"mean": 3.758, "standard_error": 0.023, "cells": 6}, "mean_bond_length_angstrom": {"mean": 1.499, "standard_error": 0.003, "cells": 6}, "formation_energy_ev_per_atom": {"mean": 0.164, "standard_error": 0.006, "cells": 6}, "pressure_gpa": {"mean": 24.1, "standard_error": 0.844, "cells": 6}, "reuss_lower_bound_on_youngs_modulus_gpa": 219.241, "neighbours": {"C": {"C": {"number": 2.797, "median_distance_angstrom": 1.499}, "H": {"number": 0.961, "median_distance_angstrom": 1.08}}, "H": {"C": {"number": 1.0, "median_distance_angstrom": 1.08}}}, "notes_on_the_results": {"remarks": ["Cell 3 gave no response to a field. Its ε∞ was very uneven or far too large, as a level in the gap can make it, and is left out.", "Cell 4 gave no response to a field. Its ε∞ was very uneven or far too large, as a level in the gap can make it, and is left out.", "HSE06's highest filled and lowest empty levels at Γ, which may be a defect's, lie 2.80, 3.09, 0.44, 0.57 eV apart in the cells. It puts the six levels on each side of the gap 0.83 eV further apart, on average, than r²SCAN does.", "The cells' own indices are 2.284, 2.162."]}, "run_times": ["melt and quenches on learned NEPs in LAMMPS, and an anneal on PET-MAD-S 1.6, 6 runs (151 atoms): 8,264 to 8,453 s each on 4 vCPUs (AMD EPYC).", "r²SCAN+rVV10 relaxation in VASP, 6 runs (151 atoms): 487 to 1,655 s each on 16 vCPUs (AMD EPYC, Intel Xeon).", "r²SCAN response to a field in VASP, 4 runs (151 atoms): 663 to 1,059 s each on 16 vCPUs (AMD EPYC, Intel Xeon).", "r²SCAN+rVV10 force constants in VASP, 4 runs (151 atoms): 645 to 935 s each on 16 vCPUs (AMD EPYC, Intel Xeon).", "r²SCAN+rVV10 elastic constants in VASP, 6 runs (151 atoms): 894 to 2,228 s each on 16 vCPUs (AMD EPYC, Intel Xeon).", "HSE06 levels in VASP, 4 runs (151 atoms): 72 to 399 s each on 16 vCPUs (AMD EPYC, Intel Xeon).", "r²SCAN optical spectrum in VASP, 4 runs (151 atoms): 222 to 344 s each on 16 vCPUs (AMD EPYC, Intel Xeon)."]}